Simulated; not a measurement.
{"formula": "Y5RuRh4", "space_group": "P4/mmm", "property": "Mössbauer parameters", "of": {"nucleus": "99Ru"}, "method": {"name": "r²SCAN", "program": "dft", "known_error": "In our tests its isomer shifts missed 11 measured ones by 0.06 mm/s on average, of a range of 1.9."}, "notes": ["The parameters are for atoms at rest. Velocities are for the γ ray of 89.4 keV. The coupling is eQVzz, for the excited level's tabulated quadrupole moment Q of +231 mb (Stone, IAEA, INDC(NDS)-0833, 2021).", "The isomer shift is against Ru metal, from the density at the nucleus by a straight line that is fitted to the measured shifts of 11 sites. Four of those are complex ions, which we calculated in salts of our own choice. We haven't compared this nucleus's calculated couplings with measured ones."], "caution": "Some of these results are doubtful; see the notes after them.", "values": {"sites": {"Ru": {"isomer_shift_mm_per_s": -0.18, "quadrupole_coupling_mm_per_s": 0.22, "Vzz_1e21_V_per_m2": 2.8, "asymmetry": 0, "Vzz_axis": "along c"}}}, "structure": {"cell": {"a": 3.415, "c": 17.021}, "sites": [["Y", "1a", 0, 0, 0], ["Y", "2g", 0, 0, 0.201], ["Y", "2g", 0, 0, 0.4022], ["Ru", "1d", 0.5, 0.5, 0.5], ["Rh", "2h", 0.5, 0.5, 0.1], ["Rh", "2h", 0.5, 0.5, 0.2986]], "relaxed_in": "r²SCAN", "starting_structure": "a calculated one from the Alexandria database"}, "ground_state": {"method": "r²SCAN", "program": "dft", "energy_above_hull_meV_per_atom": 4, "magnetic_order": "none"}, "notes_on_the_results": {"notes": ["At Ru, a coarser mesh of k-points changes the quadrupole coupling by 0.01 mm/s.", "By Löwdin's projections, Ru's d orbitals hold 7.56 electrons, and dxy + dx²−y² − (dxz + dyz)/2 − dz² is −0.03, with z along the axis of Vzz. These counts move charge from anions to cations, so they compare only between sites with like neighbours, and to about 0.03 electron. A positive imbalance makes Vzz more positive, but uneven p orbitals, which aren't counted, often outweigh it."]}, "run_times": {"this_property": ["r²SCAN single point with electric field gradients, 2 runs (10 atoms): 11 s (1,014 k-points) and 13 s (2,028 k-points) on 16 vCPUs (AMD EPYC).", "r²SCAN single point (10 atoms, 400 k-points): 32 s on 4 vCPUs (AMD EPYC).", "Together these used 8.5 vCPU-minutes."]}}